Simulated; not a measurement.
{"formula": "K2ReS4", "space_group": "P2_1/m", "property": "orbital make-up of the electronic states", "method": {"name": "r²SCAN+rVV10, with Löwdin's projections of the states", "program": "our DFT code", "known_error": "In our tests on 61 crystals, our DFT code and VASP agreed within 0.05 eV on a centre and 1 point on a share nine times in ten, but another choice of orbitals often changes a share by 10 to 60% of itself, and typically moves a centre by 0.1 eV, or by 0.3 for an early metal's d and 0.7 for a metal's p."}, "notes": ["Our DFT code projects the states on free atoms' orbitals, made orthogonal by Löwdin's method, and our own script averages over energy, so counts and shares are approximate.", "A shell's centre is the mean energy of the middle 80% of its filled states, over all its element's atoms, and its marks are the means around their 10% and 90% points. Its count includes its share of the bonds, so a formally empty shell has one too.", "Energies are from the Fermi level, and states are counted down to −12 eV, or −17 for K 3p and S 3p. A shell may have gaps between its marks, so its centre is a mean and needn't be a level. Weight in a distant band can pull a mark far out, and the centre too.", "Densities of states are of both spins, and are converged to about 5%, except beside narrow peaks and in dips. Those at the Fermi level are averaged over about 0.1 eV, so beside a steep edge they take in its tail.", "The empty d shell of K isn't projected on, though those of Ca, Sr and Ba are. So the other atoms' figures take in part of that weight, and can read up to about a fifth higher than they would beside one of those three.", "The rest of the states lies in shells that aren't named, such as most elements' outer s, or in no orbital, as between the atoms. Most metals' empty p shells aren't projected on, so their neighbours' counts and shares take in part of that weight.", "These states are calculated without spin–orbit coupling, which would split Re 5d.", "The remaining notes are on the crystal's structure and ground state.", "The magnetic orders were compared without spin–orbit coupling, which is strong on Re, and can change which is lowest.", "r²SCAN+rVV10 can give a metal moments that are too large, or that the real one lacks, and can choose the wrong order."], "values": {"filled_shells": {"K 3p": {"electrons_per_atom": 6.0, "centre_eV": -14.33, "lower_mark_eV": -14.6, "upper_mark_eV": -13.8}, "Re 5d": {"electrons_per_atom": 5.1, "centre_eV": -4.85, "lower_mark_eV": -5.4, "upper_mark_eV": -2.3}, "S 3p": {"electrons_per_atom": 4.6, "centre_eV": -3.56, "lower_mark_eV": -5.3, "upper_mark_eV": -1.9}}, "states_at_the_fermi_level_per_eV_per_atom": 0.41, "mean_states_per_eV_per_atom_in_ranges_from_the_fermi_level": {"−1.5 to 0 eV": 0.094, "−0.3 to 0 eV": 0.45, "0 to 0.3 eV": 0.37, "0 to 1.5 eV": 0.47}, "shares_at_the_fermi_level_percent": {"S 3p": 51, "Re 5d": 43, "the rest": 6}, "states_at_the_fermi_level_per_eV_per_atom_of_its_element": {"Re 5d": 1.23, "S 3p": 0.36}}, "structure": {"cell": {"a": 6.485, "b": 6.701, "c": 9.249, "beta": 110.4}, "sites": [["K", "2e", 0.1452, 0.25, 0.3947], ["K", "2e", 0.2963, 0.25, 0.9817], ["Re", "2e", 0.6741, 0.25, 0.7722], ["S", "2e", 0.827, 0.25, 0.0244], ["S", "2e", 0.918, 0.25, 0.6593], ["S", "4f", 0.4632, 0.5086, 0.7012]], "relaxed_in": "r²SCAN+rVV10", "starting_structure": "a calculated one from the Alexandria database"}, "ground_state": {"method": "r²SCAN+rVV10", "program": "our DFT code", "energy_above_hull_meV_per_atom": 43, "magnetic_order": "ferromagnetic"}, "notes_on_the_results": {"notes": ["Within 1.5 eV of the Fermi level the density of states, per eV and atom and averaged over about 0.1 eV, is highest (0.79) at the upper end of that range. Unaveraged, it is under 0.002, as in a gap or a very light band, from about −1.51 to −0.41 eV."]}, "run_times": {"this_property": ["Our DFT code, r²SCAN+rVV10 single point with density of states (14 atoms, 144 k-points, 880-point k-mesh for the density of states, spin-polarised): 3.2 min on 16 vCPUs (Intel Xeon)."]}}